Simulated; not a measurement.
{"material": "amorphous Ti₇₉Al₂₁ oxide", "nominal_atomic_percent": {"Al": 7.25, "O": 65.46, "Ti": 27.29}, "how_its_cells_were_made": "The learned potential PET-MAD-S 1.6 cooled 6 melts of about 100 atoms (starting temperature 2900 to 3300 K) at 63 to 73 K/ps, with its pressure corrected to DFT's, to 45% of their starting temperature, and then to 300 K in a few ps. VASP, in r²SCAN+rVV10 without spin, then relaxed each glass's atoms and volume at 0 K. Springs kept the hot anions from pairing. So fast a quench leaves more disorder than a real glass has, and the composition may really crystallise or unmix.", "cell": "Number 2 of 6. One cell's values scatter about the glass's.", "atoms_in_the_cell": {"Al": 6, "O": 63, "Ti": 27}, "structure": {"method": "A learned potential's quench, last relaxed in r²SCAN+rVV10 by our DFT code.", "cubic_cell_side_angstrom": 10.201, "positions_angstrom": {"Al": [[7.22, 0.53, 9.1], [1.75, 4.43, 3.33], [0.76, 1.65, 2.54], [1.56, 2.78, 9.78], [6.76, 0.85, 3.18], [8.07, 8.55, 6.94]], "O": [[4.77, 4.16, 7.97], [9.79, 6.51, 0.43], [2.85, 4.01, 9.72], [1.64, 9.44, 6.75], [8.55, 2.3, 6.94], [1.74, 7.7, 2.01], [9.69, 2.96, 2.42], [3.31, 7.11, 7.51], [5.45, 4.04, 0.28], [4.29, 8.05, 2.37], [6.11, 0.21, 4.88], [6.29, 7.04, 4.09], [2.75, 4.69, 6.69], [8.48, 7.04, 6.0], [3.29, 7.42, 4.61], [7.85, 6.28, 9.14], [7.96, 3.93, 9.54], [9.77, 9.17, 0.97], [8.6, 1.39, 9.73], [6.96, 4.87, 7.11], [5.81, 2.14, 6.55], [3.34, 1.93, 6.78], [4.98, 5.29, 5.36], [5.77, 1.36, 9.57], [1.27, 6.09, 8.88], [1.67, 4.95, 1.64], [7.74, 9.69, 2.75], [2.16, 0.25, 2.2], [9.78, 4.84, 7.2], [8.93, 9.62, 5.73], [4.69, 8.69, 9.74], [7.23, 2.19, 1.7], [5.17, 0.95, 2.38], [4.35, 2.53, 4.55], [5.28, 5.77, 2.02], [1.04, 2.61, 8.08], [4.36, 9.65, 7.1], [5.24, 6.33, 9.04], [1.21, 5.59, 4.55], [9.05, 7.26, 3.09], [3.76, 2.75, 1.58], [10.04, 0.56, 3.56], [6.98, 7.34, 1.21], [0.09, 3.9, 10.03], [0.82, 7.04, 6.45], [9.85, 3.77, 4.89], [0.46, 10.15, 8.68], [3.38, 0.1, 4.4], [3.43, 6.28, 0.32], [2.51, 1.12, 9.43], [0.86, 1.49, 5.93], [9.31, 8.09, 8.26], [7.57, 2.09, 4.27], [1.8, 8.37, 9.74], [0.65, 1.7, 0.76], [7.31, 9.13, 9.71], [0.98, 8.7, 4.12], [6.38, 7.71, 6.96], [7.89, 4.71, 2.17], [7.28, 10.16, 7.44], [7.96, 5.2, 4.58], [1.9, 2.67, 3.41], [3.47, 4.89, 3.27]], "Ti": [[6.74, 6.11, 5.85], [8.84, 2.75, 0.56], [6.48, 4.86, 8.9], [4.6, 6.38, 3.69], [1.19, 10.08, 0.08], [4.31, 3.59, 6.28], [5.04, 7.44, 0.81], [7.53, 6.38, 2.78], [8.37, 7.84, 10.15], [4.83, 8.12, 8.0], [8.42, 3.57, 3.56], [10.1, 2.96, 6.59], [0.4, 10.0, 5.29], [4.53, 0.66, 5.77], [5.55, 2.23, 0.86], [3.58, 1.63, 3.19], [9.56, 5.3, 9.14], [3.83, 4.62, 1.33], [3.42, 5.37, 8.62], [2.59, 8.81, 3.16], [2.4, 6.4, 5.88], [1.46, 6.54, 0.67], [1.96, 1.0, 7.62], [9.72, 5.72, 5.56], [9.39, 9.09, 2.77], [0.94, 8.18, 8.08], [7.27, 1.27, 6.07]]}}, "density": {"method": "The volume that VASP's r²SCAN+rVV10 gave after the learned potential's quench.", "known_error": "It was 4% from the measured density (root mean square) in 45 oxide glasses and dense films.", "g_per_cm3": 3.85}, "thermal_conductivity": {"method": "Calculated by the harmonic theory of Allen and Feldman, in r²SCAN+rVV10 without spin, by our plane-wave PAW DFT code. That relaxed the cell's atoms again at its volume, to 0.003 eV/Å, and found its force constants by perturbation theory, at 500 eV and Γ. They were interpolated to 4×4×4 wavevectors, with the long-ranged forces of the Born charges. A mode's diffusivity sums its couplings to the others by the heat flux, and we gave that sum's delta function a Gaussian's standard deviation of 1.4 meV, which is four spacings of the lower half of the modes. The modes have Bose–Einstein statistics, and the structure is frozen at every temperature. Anharmonicity, the long free paths of sound waves, any electrons' heat and a film's interfaces are left out.", "known_error": "It usually reads low, and it failed its check on films. For about 55 bulk oxide glasses at room temperature, it gave a median 0.8 of the measured value, and 0.65 to 1.1 for eight in ten. About a quarter of those were measured as diffusivities, which we multiplied by our own heat capacities. For 19 oxide and nitride films the median was 0.8 too, but that range was 0.5 to 1.6, and it predicted the changes between one laboratory's films no better than assuming none. In–Zn and In–Ga–Zn oxides read 0.45 to 0.75, and no oxide of Hf or Zr could be checked. Other temperatures are nearly unchecked, and the cold values can be much lower still, as Si₃N₄'s was at 100 K.", "at_300_k_w_per_m_k": 1.23, "along_x_y_and_z_at_300_k_w_per_m_k": [1.19, 1.22, 1.28], "by_temperature_w_per_m_k": {"100 K": 0.522, "150 K": 0.787, "200 K": 0.984, "250 K": 1.13, "300 K": 1.23, "400 K": 1.36, "500 K": 1.43, "600 K": 1.48}}, "dielectric_response": {"method": "Perturbation theory in r²SCAN+rVV10 by our DFT code, on a shifted 2×2×2 mesh, with the ions' part from the harmonic modes at Γ. One soft mode can dominate that part in a cell.", "known_error": "These weren't themselves checked against measurements. In 356 oxide cells both constants were a median 2% above those of a method in VASP, whose static constant erred by about 25% against measured oxides. That one was 1.6 to 1.8 times too high for five of nine films with much La or Zr, and only 0.4 to 0.6 of the four highest measured constants, those of Nb₂O₅, SrTa₂O₆, LaLuO₃ and a bismuth borate.", "electronic_dielectric_constant": 5.11, "static_dielectric_constant": 27.8, "mean_born_charges_e": {"Al": 3.41, "O": -2.47, "Ti": 5.0}}, "run_times": ["r²SCAN+rVV10 relaxation, perturbation theory with a field and Allen–Feldman sums in our DFT code (96 atoms): 419 s on 16 vCPUs (AMD EPYC)."]}